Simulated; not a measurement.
{"formula": "Ag2As2O7", "space_group": "Fd-3m", "property": "band gap", "method": {"name": "HSE06, without phonons or spin–orbit coupling", "program": "dft", "known_error": "We have no test on such magnets, and in our tests on 44 magnetic insulators of 3d metals HSE06 missed the measured gap by 0.7 eV on average."}, "notes": ["Whether the gap is direct is judged in the zone of the magnetic cell, which is twice as large as the crystal's primitive cell and folds its bands.", "The remaining notes are on the crystal's structure and ground state.", "Without a U, r²SCAN can turn an insulating oxide or halide with moments into a metal.", "r²SCAN can give a metal moments that are too large, or that the real one lacks, and can choose the wrong order."], "caution": "The crystal's structure or ground state is in some doubt; see the notes after the results.", "values": {"band_gap_eV": 0.92, "gap_type": "indirect", "least_direct_gap_eV": 0.97, "sizes_of_the_largest_moments_within_atomic_spheres_μB": {"Ag": 0.49}}, "structure": {"origin_choice": 2, "cell": {"a": 9.724}, "sites": [["Ag", "16c", 0, 0, 0], ["As", "16d", 0.5, 0.5, 0.5], ["O", "8a", 0.125, 0.125, 0.125], ["O", "48f", 0.4305, 0.125, 0.125]], "relaxed_in": "r²SCAN", "starting_structure": "a calculated one from the Open Quantum Materials Database"}, "ground_state": {"method": "r²SCAN", "program": "dft", "energy_above_hull_meV_per_atom": 92, "band_gap_eV": 0.0, "magnetic_order": "antiferromagnetic", "kind_of_order_is_decided_in_this_method": false}, "notes_on_the_results": {"notes": ["The structure was relaxed as a metal's, since r²SCAN leaves it no gap.", "The remaining notes are on the crystal's structure and ground state.", "Another structure of this formula, one built by analogy with a form of Cu₂As₂O₇, in space group C2/c, lies 44 meV per atom below the crystal.", "The magnetic order is undecided, since the states that were compared may fill their orbitals differently.", "In its magnetic order, a distortion shifts atoms by up to 0.03 Å, which is averaged out in the structure that is given."]}, "run_times": {"this_property": ["HSE06 single point with band energies, 3 runs (44 atoms, 32 k-points, spin-polarised): from 1.9 min to 3.0 min (both of those: bands at 5 k-points) on 32 vCPUs, summing to 8.0 min.", "PBEsol+U single point, 2 runs (44 atoms, 8 k-points, spin-polarised): 12 to 15 s each on 4 vCPUs (AMD EPYC).", "PBEsol+U search for the lowest filling of the orbitals (44 atoms, 8 k-points, spin-polarised, light settings): 70 s on 4 vCPUs (Intel Xeon).", "Together these used 4.4 vCPU-hours."]}}